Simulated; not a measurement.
{"material": "amorphous SiO₂/largely crystalline HfO₂ with an oxide layer of 75% Lu and 25% Gd", "family": "dipole layers between amorphous silica and largely crystalline hafnia", "design": {"dopant": "Lu", "codopant": "Gd", "share": 25}, "added_cations_1e14_per_cm2": {"Gd": 1.81, "Lu": 5.44}, "method": "Learned potentials made this structure. NEP89 quenched the two films, and PET-MAD relaxed them, and then, with every mass set to 25 u, melted the middle of the stack at 5000 K, held it at 3200 K for 4.5 ps, cooled it to 1400 K in 9 ps and then to 100 K, and relaxed it. r²SCAN in VASP at 420 eV (PAW, Γ point, dipole correction) then relaxed it for up to 12 steps, towards 0.12 eV/Å. Atoms tagged 0 stayed where the potentials put them, and those tagged 2 moved as one body. A threshold shift is the vacuum step of a blank, which is the same stack with a layer of HfO₂, less this stack's. The learned potential is poor for open 4f shells, so it melted Y in place of Gd, and only the DFT relaxation tells the two apart. There Gd is trivalent, with its 4f electrons held in the core, so their levels are left out of the gap. Our DFT code has no PAW file of Eu, Gd or Yb with 4f in the core, so VASP calculated these cells. The undoped ones are our DFT code's.", "check_against_measurements": "This method missed its check: for six elements, differences between mean shifts were 0.32 V off, where 0.25 was allowed and predicting no change gives 0.44. That supports a large change's direction, and not its size. The other quantities are unchecked. Measured with Gd alone, in other stacks: about −0.35 V from a cap of unknown dose, though +0.11 V without the gate's silicon overlayer (Caraveo-Frescas et al., Applied Physics Letters, 2012). No measured shift was compared for Lu.", "limits": "There is no silicon channel, gate metal or fixed charge, and the layer was put at the interface by hand. The potentials have no explicit long-range electrostatics. PET-MAD's energies favour large dipoles more than r²SCAN's do, so it probably exaggerates differences between layers. The slab's free faces can set its gap. The melt's height is fixed by an assumed volume for each oxide, which the added thickness mostly repeats.", "note": "This is one small glass. Its step scatters from glass to glass by 0.6 to 1.2 V, depending on the layer, so only the mean of many is a prediction. A state's shares are of its weight inside VASP's PAW spheres, and another division would give other shares.", "zero_of_the_shifts": "The blank only adds HfO₂ to HfO₂, which should shift nothing, yet its vacuum step lies 0.26 ± 0.05 V from that of the stack with no layer, for an unknown cause. So the zero of these shifts is unsure by about that much, and those from the blank were mostly more negative than the measured ones.", "threshold_shift_of_all_cells_V": {"mean": -0.373, "standard_error": 0.072, "cells": 128, "mean_from_the_stack_with_no_layer": -0.108}, "r2SCAN": {"vacuum_step_hafnia_less_silica_eV": -1.696, "slab_gap_eV": 3.794, "highest_filled_state_shares": {"O": 0.89, "Si": 0.0, "Hf": 0.04, "Gd": 0.01, "Lu": 0.07}, "lowest_empty_state_shares": {"O": 0.14, "Si": 0.0, "Hf": 0.86, "Gd": 0.0, "Lu": 0.0}, "threshold_shift_V": 0.55, "largest_force_left_eV_per_angstrom": 0.465, "dopants": {"Gd": {"effective_coordination_number": 5.73, "oxygen_bond_angstrom": 2.282, "share_of_its_oxygens_on_Si": 0.46, "share_of_its_oxygens_on_Hf": 0.46}, "Lu": {"effective_coordination_number": 5.36, "oxygen_bond_angstrom": 2.202, "share_of_its_oxygens_on_Si": 0.5, "share_of_its_oxygens_on_Hf": 0.54}}, "Si_O_Si_bridges": 41, "oxygens_on_one_Si": 14, "O_O_bonds": 0}, "structure_from_the_learned_potentials": {"cell_angstrom": [10.5, 10.5, 29.0], "elements": "O O O O O O O O O Si O O Si Si O Si Si Si O O O O O O O Si O O O O O Si O O O O O O O O O O Si Si Si O Si O O O Si O O O Si Si O O Si Si Si O Si O Si Si O O Si O Si Si O Hf O O Hf Hf Hf O O Hf Hf O O O O Hf O O O O Hf Hf Hf Hf Hf O O O O Hf Hf O O O Hf O Hf O O O Hf Hf O O Hf O O Hf O Hf O O O Hf Hf O O O O O O Hf O O O O O O O O O O Gd Lu Lu O Gd O O O O O Lu Lu Lu O O Lu O O O O", "tags": "01101110110101000101001000100111001000011100110111111101000100000100111121112212122111121122111111222112222212221121222222121221111122122212111111111111111111111111", "positions_angstrom": [[2.528, 2.356, 7.84], [4.998, 5.828, 17.955], [9.936, 0.648, 10.754], [9.384, 2.866, 5.567], [10.456, 2.086, 13.002], [10.495, 4.783, 12.325], [10.003, 9.859, 13.128], [5.701, 1.542, 8.225], [4.426, 1.745, 10.586], [1.597, 7.822, 9.964], [9.777, 0.232, 5.836], [1.17, 6.43, 10.712], [1.121, 2.605, 8.614], [9.738, 0.767, 12.396], [4.651, 5.591, 5.297], [5.046, 5.304, 8.451], [5.757, 1.38, 6.612], [9.641, 9.803, 9.887], [10.267, 6.33, 7.652], [7.223, 8.313, 12.757], [6.161, 8.542, 7.954], [0.676, 4.146, 8.457], [4.096, 1.085, 15.457], [8.3, 8.687, 6.285], [2.06, 7.514, 8.438], [2.782, 2.344, 6.221], [4.192, 10.157, 12.332], [6.246, 7.569, 5.511], [6.214, 5.723, 7.419], [8.285, 9.282, 10.563], [0.313, 8.743, 10.123], [10.193, 5.86, 11.198], [2.756, 3.814, 5.533], [6.211, 10.37, 6.138], [6.919, 2.274, 10.641], [10.495, 1.789, 7.772], [9.468, 9.701, 8.291], [2.093, 6.323, 6.128], [4.251, 1.66, 5.999], [2.717, 8.691, 10.689], [1.386, 2.382, 10.157], [7.123, 7.119, 10.219], [6.706, 8.83, 6.458], [8.045, 3.649, 6.153], [3.283, 6.344, 13.259], [7.699, 3.541, 13.0], [3.29, 5.213, 6.116], [8.754, 0.111, 17.989], [8.075, 0.95, 12.701], [4.788, 6.636, 9.312], [5.45, 1.128, 16.305], [5.421, 3.972, 9.317], [4.118, 7.407, 12.353], [9.319, 7.115, 11.798], [1.117, 7.121, 7.166], [7.138, 2.265, 12.277], [1.428, 1.684, 5.572], [7.371, 4.934, 5.325], [9.78, 4.975, 8.418], [4.31, 1.268, 12.151], [6.162, 5.963, 5.814], [6.855, 2.518, 6.177], [9.676, 9.382, 6.72], [8.59, 4.231, 7.593], [10.389, 1.69, 6.14], [5.903, 7.826, 9.394], [3.717, 4.89, 7.646], [0.492, 8.458, 6.475], [4.103, 8.777, 11.484], [9.349, 5.29, 9.935], [5.617, 2.38, 9.639], [7.921, 7.943, 11.39], [3.433, 9.061, 23.703], [5.123, 7.014, 16.246], [10.276, 2.516, 19.027], [3.255, 8.065, 19.535], [1.684, 2.66, 23.273], [1.685, 7.909, 23.27], [1.943, 6.147, 15.807], [6.936, 6.62, 23.639], [3.476, 0.473, 19.917], [3.433, 5.245, 22.172], [5.184, 7.908, 23.271], [3.152, 2.032, 12.958], [9.112, 6.16, 14.426], [6.654, 5.647, 16.028], [6.922, 5.554, 19.963], [10.438, 10.496, 22.172], [7.015, 8.072, 19.778], [8.385, 8.053, 17.775], [10.432, 3.811, 23.696], [5.183, 9.376, 21.883], [3.398, 4.369, 18.202], [5.374, 1.604, 19.619], [5.328, 6.909, 19.619], [1.544, 1.272, 19.445], [8.255, 6.879, 16.021], [7.229, 2.513, 19.168], [10.435, 6.621, 23.639], [3.436, 1.371, 23.645], [1.685, 4.124, 21.881], [7.042, 9.513, 18.211], [3.453, 9.366, 18.071], [8.687, 9.379, 21.879], [1.686, 1.398, 21.691], [8.688, 6.65, 21.685], [8.684, 2.658, 23.266], [10.435, 9.063, 23.697], [8.81, 1.353, 19.551], [6.932, 3.809, 23.692], [5.181, 1.396, 21.685], [6.936, 1.369, 23.636], [8.709, 6.764, 19.49], [1.575, 6.738, 19.625], [5.184, 6.647, 21.688], [5.341, 8.371, 17.947], [5.183, 2.659, 23.266], [8.684, 4.128, 21.878], [8.69, 1.4, 21.683], [10.434, 5.244, 22.171], [1.687, 6.646, 21.688], [6.935, 10.493, 22.17], [2.147, 2.856, 18.406], [3.434, 3.812, 23.699], [10.458, 0.173, 20.129], [6.933, 5.245, 22.171], [3.434, 10.494, 22.176], [10.419, 5.521, 20.069], [5.104, 0.496, 17.874], [3.212, 4.771, 12.899], [3.389, 5.473, 20.038], [8.829, 3.448, 16.307], [1.687, 9.373, 21.879], [8.686, 7.911, 23.267], [6.883, 0.139, 19.975], [3.434, 6.62, 23.643], [10.435, 1.37, 23.643], [5.182, 4.126, 21.876], [0.049, 7.93, 19.146], [6.935, 9.061, 23.696], [6.603, 8.097, 15.536], [4.899, 3.266, 18.804], [8.806, 5.596, 17.808], [9.066, 8.826, 15.378], [6.996, 4.053, 17.536], [9.381, 4.007, 14.259], [4.176, 3.111, 14.684], [5.289, 8.926, 10.401], [1.597, 3.27, 12.024], [1.651, 10.32, 17.957], [3.364, 4.401, 16.195], [3.169, 7.94, 16.689], [5.832, 2.71, 16.17], [5.659, 1.844, 12.936], [10.443, 4.096, 17.527], [10.303, 9.127, 17.357], [7.552, 9.718, 14.28], [6.706, 0.154, 16.052], [0.729, 4.602, 15.522], [10.35, 7.869, 13.895], [1.803, 6.904, 13.745], [0.469, 7.466, 16.087], [3.994, 6.396, 14.731], [1.703, 5.675, 17.895]]}, "structure_after_r2SCAN": {"cell_angstrom": [10.5, 10.5, 29.0], "elements": "O O O O O O O O O Si O O Si Si O Si Si Si O O O O O O O Si O O O O O Si O O O O O O O O O O Si Si Si O Si O O O Si O O O Si Si O O Si Si Si O Si O Si Si O O Si O Si Si O Hf O O Hf Hf Hf O O Hf Hf O O O O Hf O O O O Hf Hf Hf Hf Hf O O O O Hf Hf O O O Hf O Hf O O O Hf Hf O O Hf O O Hf O Hf O O O Hf Hf O O O O O O Hf O O O O O O O O O O Gd Lu Lu O Gd O O O O O Lu Lu Lu O O Lu O O O O", "tags": "01101110110101000101001000100111001000011100110111111101000100000100111121112212122111121122111111222112222212221121222222121221111122122212111111111111111111111111", "positions_angstrom": [[2.528, 2.356, 7.84], [4.972, 5.768, 17.735], [9.886, 0.66, 10.741], [9.384, 2.866, 5.567], [10.405, 2.081, 12.984], [10.477, 4.771, 12.278], [9.899, 9.84, 13.096], [5.701, 1.542, 8.225], [4.408, 1.723, 10.557], [1.593, 7.834, 9.958], [9.777, 0.232, 5.836], [1.15, 6.435, 10.683], [1.121, 2.605, 8.614], [9.68, 0.767, 12.375], [4.651, 5.591, 5.297], [5.046, 5.304, 8.451], [5.757, 1.38, 6.612], [9.63, 9.804, 9.882], [10.267, 6.33, 7.652], [7.16, 8.304, 12.706], [6.161, 8.542, 7.954], [0.676, 4.146, 8.457], [4.057, 1.037, 15.333], [8.3, 8.687, 6.285], [2.06, 7.514, 8.438], [2.782, 2.344, 6.221], [4.224, 10.129, 12.321], [6.246, 7.569, 5.511], [6.214, 5.723, 7.419], [8.279, 9.26, 10.544], [0.319, 8.767, 10.131], [10.178, 5.87, 11.172], [2.756, 3.814, 5.533], [6.211, 10.37, 6.138], [6.907, 2.268, 10.616], [10.495, 1.789, 7.772], [9.468, 9.701, 8.291], [2.093, 6.323, 6.128], [4.251, 1.66, 5.999], [2.711, 8.697, 10.697], [1.369, 2.306, 10.142], [7.114, 7.098, 10.193], [6.706, 8.83, 6.458], [8.045, 3.649, 6.153], [3.322, 6.284, 13.112], [7.661, 3.57, 12.947], [3.29, 5.213, 6.116], [8.755, 0.017, 17.755], [8.023, 0.958, 12.673], [4.772, 6.639, 9.302], [5.451, 1.075, 16.114], [5.407, 3.972, 9.319], [4.172, 7.365, 12.254], [9.308, 7.122, 11.778], [1.117, 7.121, 7.166], [7.105, 2.28, 12.246], [1.428, 1.684, 5.572], [7.371, 4.934, 5.325], [9.78, 4.975, 8.418], [4.292, 1.236, 12.113], [6.162, 5.963, 5.814], [6.855, 2.518, 6.177], [9.676, 9.382, 6.72], [8.59, 4.231, 7.593], [10.389, 1.69, 6.14], [5.898, 7.818, 9.376], [3.717, 4.89, 7.646], [0.492, 8.458, 6.475], [4.124, 8.767, 11.444], [9.327, 5.294, 9.923], [5.601, 2.38, 9.625], [7.9, 7.923, 11.364], [3.431, 8.991, 23.444], [5.146, 6.982, 16.062], [10.272, 2.418, 18.759], [3.228, 7.989, 19.28], [1.682, 2.591, 23.014], [1.683, 7.84, 23.012], [1.974, 6.061, 15.631], [6.934, 6.55, 23.381], [3.468, 0.376, 19.688], [3.431, 5.176, 21.914], [5.182, 7.839, 23.013], [3.114, 1.966, 12.919], [9.154, 6.131, 14.311], [6.662, 5.618, 15.843], [6.918, 5.472, 19.704], [10.436, 10.426, 21.913], [7.023, 7.983, 19.557], [8.433, 7.985, 17.612], [10.43, 3.741, 23.438], [5.181, 9.306, 21.624], [3.39, 4.291, 18.018], [5.385, 1.518, 19.389], [5.329, 6.849, 19.384], [1.546, 1.197, 19.207], [8.26, 6.818, 15.883], [7.22, 2.406, 18.978], [10.433, 6.552, 23.38], [3.433, 1.301, 23.386], [1.683, 4.055, 21.622], [7.066, 9.422, 17.982], [3.461, 9.314, 17.846], [8.684, 9.31, 21.62], [1.684, 1.328, 21.432], [8.685, 6.581, 21.426], [8.682, 2.589, 23.007], [10.433, 8.993, 23.438], [8.817, 1.266, 19.297], [6.929, 3.74, 23.434], [5.179, 1.327, 21.426], [6.933, 1.3, 23.377], [8.732, 6.711, 19.275], [1.584, 6.681, 19.39], [5.182, 6.578, 21.429], [5.332, 8.315, 17.785], [5.18, 2.59, 23.008], [8.682, 4.058, 21.619], [8.688, 1.33, 21.424], [10.432, 5.175, 21.912], [1.685, 6.577, 21.429], [6.932, 10.423, 21.912], [2.135, 2.801, 18.223], [3.432, 3.742, 23.44], [10.458, 0.106, 19.883], [6.931, 5.175, 21.912], [3.432, 10.424, 21.918], [10.425, 5.44, 19.822], [5.111, 0.429, 17.667], [3.261, 4.718, 12.739], [3.386, 5.408, 19.814], [8.826, 3.44, 16.136], [1.685, 9.304, 21.62], [8.684, 7.842, 23.009], [6.887, 0.043, 19.735], [3.432, 6.55, 23.384], [10.432, 1.3, 23.384], [5.18, 4.056, 21.618], [0.06, 7.865, 18.96], [6.933, 8.991, 23.437], [6.643, 8.098, 15.46], [4.887, 3.192, 18.619], [8.816, 5.549, 17.619], [9.11, 8.729, 15.272], [6.949, 4.008, 17.408], [9.396, 3.974, 14.13], [4.182, 3.046, 14.548], [5.288, 8.947, 10.35], [1.593, 3.262, 11.976], [1.663, 10.252, 17.732], [3.364, 4.317, 16.028], [3.213, 7.892, 16.47], [5.836, 2.653, 15.971], [5.619, 1.876, 12.892], [10.426, 4.053, 17.346], [10.329, 9.058, 17.179], [7.639, 9.68, 14.189], [6.72, 0.126, 15.862], [0.735, 4.542, 15.35], [10.392, 7.824, 13.804], [1.835, 6.835, 13.589], [0.56, 7.435, 15.928], [4.028, 6.3, 14.585], [1.714, 5.605, 17.686]]}, "run_times": ["melt and quench of 2 cells with the learned potential PET-MAD, 64 runs (164 atoms): 4,223 to 5,994 s each on 4 vCPUs (AMD EPYC).", "r²SCAN relaxation in VASP, 128 runs (164 atoms): 2,207 to 19,687 s each on 16 vCPUs (AMD EPYC, Intel Xeon).", "HSE06 single point in VASP, 4 runs (164 atoms): 1,446 to 2,193 s each on 16 vCPUs (AMD EPYC)."]}